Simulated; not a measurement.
{"subject": "Diffusion of Cu in place of Si, with one Si vacancy, along the Σ5 (210)[001] symmetric tilt boundary of NiSi2 (fluorite)", "series": ["Vacancies, alone or with a guest, diffusing along the Σ5 (210)[001] symmetric tilt boundary of NiSi2 (fluorite), in which the moving element changes", "Diffusion of Cu in place of Si, with one Si vacancy, along grain boundaries of NiSi2 (fluorite), in which the boundary changes"], "method": "Plane-wave PAW r²SCAN, at a cutoff of 480 eV, with no spin–orbit coupling, zero-point energy, tunnelling or entropy. The periodic cell has 252 sites and one defect, 10.8 Å from its images. Its size is fixed, as are the atoms at its second boundary, 12.9 Å away. The perfect crystal's cell has 96 sites, and meshes that are about as dense. The perfect crystal's lowest form was also relaxed in r²SCAN in a cell of 324 sites. That changes its lowest energy by -0.11 eV in r²SCAN, and the segregation energies count from there. PBEsol and RPBE take r²SCAN's change. The perfect crystal's barriers are still the smaller cell's. A learned potential proposed the defect's forms and the hops between them, some of several atoms at once, within about 4.5 Å of the boundary. An optimiser of ours then relaxed on r²SCAN's forces the forms that might be lowest, and the forms and saddles of the lowest routes, aiming at 0.03 eV/Å, on 3 k-points and with a Gaussian smearing of 0.25 eV. Those runs had no spin. It passed by those of the host's hops that the potential, corrected by the case's DFT results, put about 0.3 eV or more under their route's top. Hops in which atoms pass from site to site in a ring round the cell, or that take an antisite about half its width from the rest of the defect, were left out. Each relaxed hop was traced from end to end, in steps that move no atom by more than about 1 Å, so a short one may have no points but its ends and its top. No frequencies were calculated. Each energy is a single point on 19 k-points, with a search for lower electronic states, extrapolated from a smearing of 0.15 eV. There the program solves a few k-points and interpolates to the rest, and the search's trials take a coarser mesh. The other methods are such single points on r²SCAN's deciding structures, on 19 k-points, scaled to their own volume of NiSi2: PBEsol (360 eV, lengths × 1.0007) and RPBE (360 eV, lengths × 1.0174). Lengths, charges and moments are r²SCAN's. A route is a chain of hops that carries Cu on without end, at least partly along the named direction, and its migration barrier is its highest point over that defect's lowest form. A guest and its vacancy or extra atom travel together, within about half the cell's width, so routes on which they part are left out. Of the host's atoms only Si was sent from site to site, so forms and routes with antisites weren't sought, though any that turned up count. They could raise or lower the barrier. Each migration barrier counts from the lowest state in its own cell, so where the boundary binds the mover it can have a higher one than the crystal and still carry more.", "known_errors": "In random cases without a gap, a second search, twice as hard and on another potential, changed the easiest direction's value by 0.03 eV on average (2% of the mean value), and by over 0.1 eV in 4 of 32, and the other direction's by 0.02 eV on average (1% of the mean value), and by over 0.1 eV in 3 of 32. In tests, mostly of metals' grain boundaries, a new search in a cell of about twice the area changed the easiest direction's value by 0.15 eV on average (8% of the mean value), and by over 0.1 eV in 7 of 12, and the other direction's by 0.13 eV on average (6% of the mean value), and by over 0.1 eV in 3 of 11. One ordered boundary or interface at 0 K isn't a real one, which is more disordered and has many routes. ", "lab_check": "Too few measurements could be compared to pass or fail our migration barriers in conducting compounds. The mean error of r²SCAN was 1.56 eV for 3 loosely measured activation energies of guests in films of TiN (205% of their size, with all of ours too high). Such measurements disagree widely, and a film may have open gaps between its grains.", "clean_boundary": {"method": "r²SCAN", "crystal": "fluorite", "sigma": 5, "disorientation_deg": 36.87, "energy_J_m2": 0.953, "excess_volume_A": 0.22, "roomiest_hole_radius_A": 2.45, "roomiest_hole_radius_in_the_bulk_A": 2.33, "repeat_in_coincidence_cells": 2, "found_by": "A search of 6,243 trials on interatomic potentials, ranked by the learned PET-MAD, varied the grains' slide, the boundary's number of atoms and its repeat, at the crystal's composition. r²SCAN relaxed the lowest candidates, and this is the lowest of those that ended soundly, or the simplest that ties with it. Another form lies within 3% of its energy.", "parted_faces": "That work of separation is to the faces that its cut leaves. "}, "in_the_perfect_crystal": [{"defect": "Cu in place of Si, with one Si vacancy", "searched": {"PET-MAD": {"starts": 109, "forms": 11, "paths": 34}, "r²SCAN": {"forms": 5, "paths": 2, "further_tops_looked_at": 5}}, "forms": [{"form": "A", "Cu": {"neighbours_A": {"Ni": [2.46, 2.46, 2.46, 2.46], "Si": [2.59, 2.6, 2.6, 2.61, 2.61, 2.61]}, "next_atom_beyond_those_A": 3.81, "Voronoi_volume_A3": 13.9, "from_the_nearest_Si_site_A": 0.0, "Bader_charge_e": 0.08}, "emptiest_Si_site_before_it_was_emptied": {"neighbours_A": {"Ni": [2.33, 2.33, 2.33, 2.33], "Si": [2.69, 2.69, 2.69, 2.69, 2.69, 2.69]}, "next_atom_beyond_those_A": 3.81, "Voronoi_volume_A3": 14.0}, "nearest_atom_to_that_site_now_A": 2.43, "Cu_to_that_A": 6.6, "over_the_lowest_form_eV": {"r²SCAN": 0.0}}, {"form": "B", "Cu": {"neighbours_A": {"Ni": [2.46, 2.46, 2.46, 2.47], "Si": [2.6, 2.6, 2.6, 2.62, 2.62, 2.62]}, "next_atom_beyond_those_A": 3.8, "Voronoi_volume_A3": 14.0, "from_the_nearest_Si_site_A": 0.01, "Bader_charge_e": 0.09}, "emptiest_Si_site_before_it_was_emptied": {"neighbours_A": {"Ni": [2.33, 2.33, 2.33, 2.33], "Si": [2.69, 2.69, 2.69, 2.69, 2.69, 2.69]}, "next_atom_beyond_those_A": 3.81, "Voronoi_volume_A3": 14.0}, "nearest_atom_to_that_site_now_A": 2.42, "Cu_to_that_A": 4.65, "over_the_lowest_form_eV": {"r²SCAN": 0.04}}, {"form": "C", "Cu": {"neighbours_A": {"Ni": [2.46, 2.46, 2.46, 2.46], "Si": [2.6, 2.6, 2.6, 2.61, 2.62, 2.62]}, "next_atom_beyond_those_A": 3.81, "Voronoi_volume_A3": 14.0, "from_the_nearest_Si_site_A": 0.01, "Bader_charge_e": 0.09}, "emptiest_Si_site_before_it_was_emptied": {"neighbours_A": {"Ni": [2.33, 2.33, 2.33, 2.33], "Si": [2.69, 2.69, 2.69, 2.69, 2.69, 2.69]}, "next_atom_beyond_those_A": 3.81, "Voronoi_volume_A3": 14.0}, "nearest_atom_to_that_site_now_A": 2.43, "Cu_to_that_A": 6.02, "over_the_lowest_form_eV": {"r²SCAN": 0.08}}, {"form": "D", "Cu": {"neighbours_A": {"Ni": [2.45, 2.45, 2.5, 2.5], "Si": [2.58, 2.58, 2.58, 2.58, 2.61]}, "next_atom_beyond_those_A": 3.78, "Voronoi_volume_A3": 15.3, "from_the_nearest_Si_site_A": 0.05, "Bader_charge_e": 0.08}, "emptiest_Si_site_before_it_was_emptied": {"neighbours_A": {"Ni": [2.33, 2.33, 2.33, 2.33], "Si": [2.69, 2.69, 2.69, 2.69, 2.69, 2.69]}, "next_atom_beyond_those_A": 3.81, "Voronoi_volume_A3": 14.0}, "nearest_atom_to_that_site_now_A": 2.43, "Cu_to_that_A": 2.74, "over_the_lowest_form_eV": {"r²SCAN": 0.66}}], "main_hops": [{"hop": 1, "between_forms": ["one that isn't listed", "D"], "atoms_that_move_A": [["Si", 2.54]], "Si_at_the_top": {"neighbours_A": {"Ni": [2.13, 2.19]}, "next_atom_beyond_those_A": 2.57, "Voronoi_volume_A3": 17.1, "Bader_charge_e": 0.57}, "top_over_the_lowest_form_eV": {"r²SCAN": 1.54}}, {"hop": 2, "between_forms": ["D", "D"], "atoms_that_move_A": [["Cu", 2.79]], "Cu_at_the_top": {"neighbours_A": {"Ni": [2.32, 2.32], "Si": [2.54, 2.54, 2.55, 2.55]}, "next_atom_beyond_those_A": 2.94, "Voronoi_volume_A3": 16.9, "Bader_charge_e": 0.17}, "top_over_its_two_ends_eV": {"r²SCAN": [0.99, 0.99]}, "top_over_the_lowest_form_eV": {"r²SCAN": 1.65}}], "lowest_route_in_any_direction": {"hops_in_a_repeat": 6, "repeat_A": 3.8, "highest_hop": 2, "migration_barrier_eV": {"r²SCAN": 1.65, "PBEsol": 1.57, "RPBE": 1.33}}}], "at_the_boundary": [{"defect": "Cu in place of Si, with one Si vacancy", "searched": {"PET-MAD": {"starts": 672, "forms": 374, "paths": 460}, "r²SCAN": {"forms": 21, "paths": 13, "further_tops_looked_at": 17}}, "forms": [{"form": "A", "Cu": {"height_A": 0.21, "neighbours_A": {"Ni": [2.43, 2.44, 2.47], "Si": [2.45, 2.47, 2.49, 2.5, 2.54, 2.9]}, "next_atom_beyond_those_A": 3.42, "Voronoi_volume_A3": 14.2, "from_the_nearest_Si_site_A": 0.12, "Bader_charge_e": -0.01}, "emptiest_Si_site_before_it_was_emptied": {"height_A": 1.02, "neighbours_A": {"Ni": [2.29, 2.31, 2.47], "Si": [2.35, 2.47, 2.63, 2.66]}, "next_atom_beyond_those_A": 3.04, "Voronoi_volume_A3": 15.1}, "nearest_atom_to_that_site_now_A": 2.2, "Cu_to_that_A": 4.59, "over_the_lowest_form_eV": {"r²SCAN": 0.0}}, {"form": "B", "Cu": {"height_A": 0.96, "neighbours_A": {"Si": [2.3, 2.41, 2.48, 2.48, 2.59, 2.61], "Ni": [2.37, 2.48, 2.67]}, "next_atom_beyond_those_A": 3.61, "Voronoi_volume_A3": 13.4, "from_the_nearest_Si_site_A": 1.5, "Bader_charge_e": -0.14}, "emptiest_Si_site_before_it_was_emptied": {"height_A": 0.16, "neighbours_A": {"Ni": [2.28, 2.33, 2.39], "Si": [2.48, 2.56, 2.58, 2.59, 2.63, 2.89]}, "next_atom_beyond_those_A": 3.53, "Voronoi_volume_A3": 14.2}, "nearest_atom_to_that_site_now_A": 2.31, "Cu_to_that_A": 3.84, "host_atoms_well_off_their_sites": 1, "over_the_lowest_form_eV": {"r²SCAN": 0.07}}, {"form": "C", "Cu": {"height_A": 0.22, "neighbours_A": {"Ni": [2.43, 2.44, 2.47], "Si": [2.43, 2.47, 2.48, 2.49, 2.55, 2.9]}, "next_atom_beyond_those_A": 3.39, "Voronoi_volume_A3": 14.0, "from_the_nearest_Si_site_A": 0.13, "Bader_charge_e": -0.02}, "emptiest_Si_site_before_it_was_emptied": {"height_A": 1.02, "neighbours_A": {"Ni": [2.29, 2.31, 2.47], "Si": [2.35, 2.47, 2.63, 2.66]}, "next_atom_beyond_those_A": 3.04, "Voronoi_volume_A3": 15.1}, "nearest_atom_to_that_site_now_A": 2.2, "Cu_to_that_A": 4.6, "host_atoms_well_off_their_sites": 1, "over_the_lowest_form_eV": {"r²SCAN": 0.09}}, {"form": "D", "Cu": {"height_A": 0.96, "neighbours_A": {"Si": [2.29, 2.4, 2.4, 2.55, 2.68], "Ni": [2.37, 2.55, 2.73]}, "next_atom_beyond_those_A": 3.54, "Voronoi_volume_A3": 15.0, "from_the_nearest_Si_site_A": 1.51, "Bader_charge_e": -0.08}, "emptiest_Si_site_before_it_was_emptied": {"height_A": 1.02, "neighbours_A": {"Ni": [2.29, 2.31, 2.47], "Si": [2.35, 2.47, 2.63, 2.66]}, "next_atom_beyond_those_A": 3.04, "Voronoi_volume_A3": 15.1}, "nearest_atom_to_that_site_now_A": 2.24, "Cu_to_that_A": 2.5, "host_atoms_well_off_their_sites": 1, "over_the_lowest_form_eV": {"r²SCAN": 0.1}}, {"form": "E", "Cu": {"height_A": 0.96, "neighbours_A": {"Si": [2.28, 2.42, 2.45, 2.58, 2.7], "Ni": [2.36, 2.56, 2.68]}, "next_atom_beyond_those_A": 3.43, "Voronoi_volume_A3": 15.1, "from_the_nearest_Si_site_A": 1.55, "Bader_charge_e": -0.06}, "emptiest_Si_site_before_it_was_emptied": {"height_A": 0.16, "neighbours_A": {"Ni": [2.28, 2.33, 2.39], "Si": [2.48, 2.56, 2.58, 2.59, 2.63, 2.89]}, "next_atom_beyond_those_A": 3.53, "Voronoi_volume_A3": 14.2}, "nearest_atom_to_that_site_now_A": 2.34, "Cu_to_that_A": 3.88, "host_atoms_well_off_their_sites": 1, "over_the_lowest_form_eV": {"r²SCAN": 0.18}}], "main_hops": [{"hop": 1, "between_forms": ["one that isn't listed", "one that isn't listed"], "atoms_that_move_A": [["Si", 2.4]], "Si_at_the_top": {"height_A": 1.08, "neighbours_A": {"Ni": [2.21, 2.21], "Cu": [2.29]}, "next_atom_beyond_those_A": 2.64, "Voronoi_volume_A3": 16.0, "Bader_charge_e": 0.45}, "top_over_the_lowest_form_eV": {"r²SCAN": 1.32}}, {"hop": 2, "between_forms": ["one that isn't listed", "one that isn't listed"], "atoms_that_move_A": [["Si", 2.3]], "Si_at_the_top": {"height_A": 0.31, "neighbours_A": {"Ni": [2.19, 2.25], "Cu": [2.48]}, "next_atom_beyond_those_A": 2.85, "Voronoi_volume_A3": 17.0, "Bader_charge_e": 0.47}, "top_over_the_lowest_form_eV": {"r²SCAN": 1.32}}, {"hop": 3, "between_forms": ["C", "E"], "atoms_that_move_A": [["Cu", 3.99]], "Cu_at_the_top": {"height_A": 0.11, "neighbours_A": {"Si": [2.25, 2.45, 2.62, 2.65, 2.74, 2.8], "Ni": [2.5, 2.64]}, "next_atom_beyond_those_A": 2.97, "Voronoi_volume_A3": 15.1, "Bader_charge_e": 0.09}, "top_over_its_two_ends_eV": {"r²SCAN": [1.31, 1.23]}, "top_over_the_lowest_form_eV": {"r²SCAN": 1.4}}], "lowest_route_along_[001]": {"hops_in_a_repeat": 17, "repeat_A": {"[001]": 2.69, "[1-20]": 6.02}, "highest_hop": 3, "migration_barrier_eV": {"r²SCAN": 1.4, "PBEsol": 1.31, "RPBE": 1.14}}, "lowest_route_along_[1-20]": {"hops_in_a_repeat": 17, "repeat_A": {"[001]": 2.69, "[1-20]": 6.02}, "highest_hop": 3, "migration_barrier_eV": {"r²SCAN": 1.4, "PBEsol": 1.31, "RPBE": 1.14}}}], "result": {"in the perfect crystal": {"migration_barrier_eV": {"r²SCAN": 1.65, "PBEsol": 1.57, "RPBE": 1.33}}, "along [001]": {"migration_barrier_eV": {"r²SCAN": 1.4, "PBEsol": 1.31, "RPBE": 1.14}}, "along [1-20]": {"migration_barrier_eV": {"r²SCAN": 1.4, "PBEsol": 1.31, "RPBE": 1.14}}, "segregation_energy_eV_negative_if_bound": {"r²SCAN": 0.21, "PBEsol": 0.07, "RPBE": -0.1}, "easiest_top_over_the_lowest_state_in_the_perfect_crystal_eV": {"r²SCAN": 1.61, "PBEsol": 1.38, "RPBE": 1.05}, "easiest_direction_less_the_perfect_crystal_eV": {"r²SCAN": -0.24, "PBEsol": -0.26, "RPBE": -0.19}, "agreement": "The methods agree on the sign. In r²SCAN, PBEsol and RPBE the migration barrier is lower along the boundary. They span 0.07 eV, or 27% of the largest.", "with_the_segregation_energy_counted": {"about": "That difference plus the segregation energy is the change in the activation energy of the flux that this defect carries, while it's dilute and in equilibrium with the perfect crystal. A strongly bound one soon fills its sites, and then gains less. Another defect may carry more.", "easiest_direction_less_the_perfect_crystal_eV": {"r²SCAN": -0.03, "PBEsol": -0.19, "RPBE": -0.28}, "agreement": "In PBEsol and RPBE that flux has a lower activation energy along the boundary. In r²SCAN the difference is within 0.05 eV of zero. They span 0.25 eV, or 89% of the largest."}, "log10_rates": {"about": "The common logarithm of (kT/h) exp(−E/kT), per second, with that migration barrier as E. The prefactor is assumed, and entropies and correlation are left out, so it may be off by a few powers of ten. It's for a defect that is already there.", "at_100_C": {"easiest direction": {"r²SCAN": -6.0, "PBEsol": -4.8, "RPBE": -2.5, "spread": 3.5}, "perfect crystal": {"r²SCAN": -9.4, "PBEsol": -8.3, "RPBE": -5.1, "spread": 4.3}}, "at_400_C": {"easiest direction": {"r²SCAN": 2.7, "PBEsol": 3.3, "RPBE": 4.6, "spread": 1.9}, "perfect crystal": {"r²SCAN": 0.8, "PBEsol": 1.4, "RPBE": 3.2, "spread": 2.4}}}}, "structures": {"of": "Cu in place of Si, with one Si vacancy, at the boundary, relaxed in r²SCAN", "cell_A": [[10.7722, 0.0, 0.0], [5.3861, 12.0437, 0.0], [0.0, 0.0, 25.7388]], "boundary_at_z_A": 12.87, "symbols": "Ni Ni Ni Ni Ni Ni Ni Ni Ni Ni Ni Ni Ni Ni Si Si Si Si Si Si Si Si Si Si Si Si Si Si Si Si Si Si Si Si Si Si Si Si Si Si Si Si Ni Ni Ni Ni Ni Ni Ni Ni Ni Ni Ni Ni Ni Ni Ni Ni Ni Ni Ni Ni Ni Ni Ni Ni Ni Ni Ni Ni Ni Ni Ni Ni Ni Ni Ni Ni Ni Ni Ni Ni Ni Ni Ni Ni Ni Ni Ni Ni Ni Ni Ni Ni Ni Ni Ni Ni Ni Ni Ni Ni Ni Ni Ni Ni Ni Ni Ni Ni Ni Ni Si Si Si Si Si Si Si Si Si Si Si Si Si Si Si Si Si Si Si Si Si Si Si Si Si Si Si Si Si Si Si Si Si Si Si Si Si Si Si Si Si Si Si Si Si Si Si Si Si Si Si Si Si Si Si Si Si Si Si Si Si Si Si Si Si Si Si Si Si Si Si Si Si Si Si Si Si Si Si Si Si Si Si Si Si Si Si Si Si Si Si Si Si Si Si Si Si Si Si Si Si Si Si Si Si Si Si Si Si Si Si Si Si Si Si Si Si Si Si Si Si Si Si Si Si Si Si Si Si Si Si Si Si Si Si Si Si Si Cu", "lowest_form_A": [[2.7, 5.97, 0.09], [7.93, 6.08, 0.41], [4.0, 7.81, 1.36], [-0.06, 3.63, 1.92], [2.58, 9.78, 1.99], [2.78, 9.78, 24.13], [-0.1, 3.77, 24.14], [10.78, 11.99, 0.09], [16.01, 12.1, 0.41], [12.08, 13.83, 1.36], [8.02, 9.65, 1.92], [10.65, 15.8, 1.99], [10.86, 15.8, 24.13], [7.97, 9.79, 24.14], [1.38, 4.05, 0.1], [4.01, 4.06, 0.12], [-1.51, 4.12, 0.16], [4.1, 9.95, 0.28], [1.2, 1.73, 1.26], [6.46, 7.84, 1.29], [1.62, 7.74, 1.3], [3.99, 5.5, 23.76], [6.82, 5.53, 23.78], [1.36, 5.6, 23.8], [-1.44, 5.64, 23.81], [6.92, 7.82, 24.72], [3.88, 7.79, 24.83], [2.76, 2.06, 25.24], [9.46, 10.07, 0.1], [12.09, 10.08, 0.12], [6.57, 10.14, 0.16], [12.18, 15.97, 0.28], [9.27, 7.75, 1.26], [14.54, 13.86, 1.29], [9.7, 13.76, 1.3], [12.07, 11.52, 23.76], [14.9, 11.56, 23.78], [9.44, 11.62, 23.8], [6.64, 11.66, 23.81], [15.0, 13.84, 24.72], [11.96, 13.81, 24.83], [10.84, 8.08, 25.24], [0.01, 7.23, 3.01], [5.46, 7.24, 3.23], [2.66, 4.86, 4.16], [5.41, 10.86, 4.2], [2.69, 8.4, 5.48], [0.07, 2.38, 5.52], [0.02, 5.99, 6.62], [5.41, 5.96, 6.69], [5.42, 9.58, 7.75], [2.74, 3.59, 7.78], [0.01, 1.08, 9.07], [2.73, 7.12, 9.06], [0.07, 4.75, 10.19], [5.48, 4.72, 10.29], [2.64, 2.24, 11.26], [5.44, 8.28, 11.21], [2.71, 6.06, 12.95], [-2.44, 6.01, 13.31], [1.33, 4.22, 14.15], [5.31, 8.47, 14.85], [2.79, 2.26, 14.84], [5.37, 4.84, 15.86], [-0.08, 4.78, 16.06], [2.69, 7.16, 17.02], [-0.03, 1.18, 17.03], [2.7, 3.65, 18.35], [5.31, 9.67, 18.39], [5.36, 6.06, 19.5], [-0.02, 6.08, 19.54], [-0.03, 2.46, 20.61], [2.67, 8.44, 20.64], [5.37, 10.95, 21.9], [2.67, 4.91, 21.94], [5.38, 7.29, 23.11], [-0.04, 7.33, 23.13], [8.09, 13.25, 3.02], [13.54, 13.26, 3.22], [10.74, 10.89, 4.15], [13.49, 16.88, 4.2], [10.78, 14.42, 5.49], [8.15, 8.39, 5.51], [8.1, 12.01, 6.64], [13.48, 11.99, 6.68], [13.5, 15.62, 7.77], [10.8, 9.61, 7.77], [8.13, 7.12, 9.08], [10.79, 13.16, 9.08], [8.09, 10.76, 10.23], [13.48, 10.73, 10.26], [10.7, 8.24, 11.25], [13.53, 14.11, 11.25], [10.7, 12.03, 12.96], [5.54, 12.01, 13.18], [9.38, 10.17, 14.19], [13.47, 14.42, 14.74], [10.93, 8.28, 14.86], [13.43, 10.88, 15.88], [7.98, 10.82, 16.07], [10.77, 13.21, 16.98], [8.05, 7.22, 17.06], [10.77, 9.68, 18.34], [13.4, 15.69, 18.32], [13.43, 12.09, 19.5], [8.07, 12.11, 19.53], [8.05, 8.48, 20.63], [10.75, 14.47, 20.63], [13.45, 16.97, 21.89], [10.75, 10.93, 21.95], [13.45, 13.31, 23.11], [8.04, 13.36, 23.13], [3.99, 5.64, 2.29], [1.37, 5.44, 2.31], [-1.4, 5.47, 2.36], [6.72, 5.47, 2.43], [4.02, 9.02, 3.6], [1.34, 3.01, 3.66], [4.02, 3.03, 3.7], [-1.31, 3.01, 3.75], [1.33, 6.63, 4.82], [-1.31, 6.6, 4.83], [4.05, 6.6, 4.89], [6.78, 6.59, 4.91], [4.04, 4.21, 6.0], [4.05, 10.21, 5.99], [1.39, 4.22, 6.02], [-1.32, 4.2, 6.02], [6.77, 7.74, 7.28], [1.38, 1.75, 7.3], [4.06, 7.76, 7.27], [1.37, 7.77, 7.28], [-1.3, 5.35, 8.47], [1.37, 5.36, 8.42], [6.77, 5.34, 8.51], [4.1, 5.33, 8.52], [6.77, 8.92, 9.54], [1.35, 2.95, 9.57], [4.07, 8.96, 9.61], [1.35, 8.96, 9.63], [1.4, 6.51, 10.87], [4.06, 6.44, 10.94], [6.88, 6.47, 11.07], [-1.4, 6.3, 11.1], [1.54, 4.23, 11.91], [2.62, 9.95, 12.36], [4.06, 7.98, 12.97], [1.39, 7.95, 12.98], [1.3, 2.08, 13.11], [4.15, 10.35, 14.12], [-1.1, 4.26, 14.0], [3.76, 4.3, 14.14], [1.41, 6.37, 15.14], [4.01, 6.6, 15.18], [6.79, 6.67, 15.14], [-1.32, 6.57, 15.31], [1.35, 3.03, 16.46], [3.98, 9.06, 16.56], [1.37, 9.04, 16.57], [6.67, 9.02, 16.61], [4.05, 5.42, 17.69], [6.69, 5.45, 17.66], [1.32, 5.43, 17.73], [-1.38, 5.45, 17.74], [1.34, 7.83, 18.86], [1.32, 1.84, 18.84], [4.0, 7.82, 18.86], [6.7, 7.85, 18.87], [-1.38, 4.28, 20.1], [3.99, 10.3, 20.14], [1.34, 4.28, 20.14], [4.01, 4.26, 20.15], [6.7, 6.68, 21.29], [4.03, 6.67, 21.3], [-1.36, 6.72, 21.33], [1.3, 6.7, 21.36], [-1.38, 3.1, 22.4], [4.04, 9.08, 22.42], [1.3, 3.09, 22.5], [4.04, 3.05, 22.5], [12.06, 11.66, 2.3], [9.45, 11.47, 2.31], [6.68, 11.5, 2.36], [14.8, 11.49, 2.42], [12.1, 15.04, 3.6], [9.42, 9.02, 3.65], [12.09, 9.05, 3.69], [6.76, 9.04, 3.74], [9.41, 12.65, 4.84], [6.77, 12.63, 4.84], [12.12, 12.62, 4.88], [14.86, 12.63, 4.92], [12.11, 10.24, 5.99], [12.14, 16.22, 6.01], [9.46, 10.24, 6.01], [6.76, 10.22, 6.01], [14.84, 13.79, 7.3], [9.47, 7.76, 7.29], [12.14, 13.8, 7.29], [9.46, 13.8, 7.29], [6.76, 11.37, 8.43], [9.44, 11.38, 8.44], [14.82, 11.34, 8.47], [12.15, 11.36, 8.49], [14.84, 15.0, 9.67], [9.44, 8.96, 9.57], [12.19, 14.97, 9.65], [9.46, 15.02, 9.65], [9.47, 12.53, 10.88], [6.69, 12.51, 10.92], [12.04, 12.39, 10.95], [14.94, 12.36, 10.98], [6.58, 10.16, 11.85], [9.56, 10.2, 11.93], [10.76, 15.99, 12.38], [12.05, 13.96, 12.96], [9.46, 14.0, 12.99], [14.96, 14.0, 12.98], [9.45, 8.02, 13.14], [12.31, 16.39, 14.11], [6.85, 10.19, 14.21], [11.83, 10.31, 14.16], [9.45, 12.39, 15.13], [12.06, 12.62, 15.16], [14.85, 12.63, 15.18], [6.73, 12.58, 15.26], [9.43, 9.04, 16.44], [12.1, 15.07, 16.48], [9.44, 15.06, 16.54], [14.76, 15.05, 16.53], [12.11, 11.46, 17.7], [14.76, 11.47, 17.7], [9.4, 11.47, 17.73], [6.68, 11.46, 17.76], [9.43, 13.85, 18.84], [9.4, 7.86, 18.85], [12.07, 13.85, 18.84], [14.78, 13.88, 18.84], [6.71, 10.32, 20.12], [12.09, 16.31, 20.11], [9.42, 10.3, 20.14], [12.09, 10.28, 20.15], [14.78, 12.71, 21.29], [12.11, 12.69, 21.3], [6.73, 12.75, 21.33], [9.38, 12.72, 21.36], [6.7, 9.12, 22.41], [12.12, 15.1, 22.42], [9.38, 9.11, 22.5], [12.11, 9.08, 22.51], [6.96, 8.02, 13.08]], "top_of_the_easiest_route_A": [[2.7, 5.97, 0.09], [7.93, 6.08, 0.41], [4.0, 7.81, 1.36], [-0.06, 3.63, 1.92], [2.58, 9.78, 1.99], [2.78, 9.78, 24.13], [-0.1, 3.77, 24.14], [10.78, 11.99, 0.09], [16.01, 12.1, 0.41], [12.08, 13.83, 1.36], [8.02, 9.65, 1.92], [10.65, 15.8, 1.99], [10.86, 15.8, 24.13], [7.97, 9.79, 24.14], [1.38, 4.05, 0.1], [4.01, 4.06, 0.12], [-1.51, 4.12, 0.16], [4.1, 9.95, 0.28], [1.2, 1.73, 1.26], [6.46, 7.84, 1.29], [1.62, 7.74, 1.3], [3.99, 5.5, 23.76], [6.82, 5.53, 23.78], [1.36, 5.6, 23.8], [-1.44, 5.64, 23.81], [6.92, 7.82, 24.72], [3.88, 7.79, 24.83], [2.76, 2.06, 25.24], [9.46, 10.07, 0.1], [12.09, 10.08, 0.12], [6.57, 10.14, 0.16], [12.18, 15.97, 0.28], [9.27, 7.75, 1.26], [14.54, 13.86, 1.29], [9.7, 13.76, 1.3], [12.07, 11.52, 23.76], [14.9, 11.56, 23.78], [9.44, 11.62, 23.8], [6.64, 11.66, 23.81], [15.0, 13.84, 24.72], [11.96, 13.81, 24.83], [10.84, 8.08, 25.24], [0.01, 7.23, 3.01], [5.46, 7.24, 3.21], [2.67, 4.86, 4.14], [5.41, 10.86, 4.2], [2.68, 8.41, 5.48], [0.05, 2.37, 5.52], [0.03, 5.98, 6.6], [5.41, 5.97, 6.65], [5.42, 9.58, 7.77], [2.71, 3.57, 7.75], [0.02, 1.09, 9.11], [2.68, 7.14, 9.01], [0.04, 4.74, 10.19], [5.39, 4.75, 10.17], [2.72, 2.32, 11.28], [5.44, 8.24, 11.23], [2.69, 5.99, 12.82], [-2.48, 6.02, 13.42], [1.32, 4.2, 14.21], [5.34, 8.44, 14.83], [2.78, 2.22, 14.86], [5.36, 4.8, 15.87], [-0.08, 4.78, 16.09], [2.69, 7.16, 17.07], [-0.03, 1.16, 17.03], [2.69, 3.63, 18.37], [5.31, 9.66, 18.37], [5.36, 6.04, 19.5], [-0.02, 6.07, 19.56], [-0.04, 2.44, 20.62], [2.67, 8.44, 20.65], [5.37, 10.95, 21.9], [2.67, 4.9, 21.95], [5.38, 7.29, 23.11], [-0.04, 7.33, 23.14], [8.08, 13.25, 3.02], [13.54, 13.26, 3.22], [10.74, 10.89, 4.15], [13.49, 16.88, 4.19], [10.77, 14.42, 5.48], [8.15, 8.4, 5.49], [8.08, 12.0, 6.65], [13.49, 12.0, 6.69], [13.48, 15.61, 7.78], [10.79, 9.63, 7.76], [8.17, 7.14, 8.99], [10.78, 13.14, 9.07], [8.07, 10.77, 10.26], [13.48, 10.72, 10.27], [10.68, 8.23, 11.25], [13.47, 14.14, 11.28], [10.71, 11.99, 12.95], [5.5, 12.06, 13.14], [9.4, 10.12, 14.21], [13.47, 14.4, 14.8], [10.97, 8.24, 14.88], [13.44, 10.86, 15.87], [7.99, 10.8, 16.07], [10.78, 13.18, 17.0], [8.06, 7.21, 17.11], [10.77, 9.66, 18.35], [13.4, 15.68, 18.34], [13.44, 12.07, 19.51], [8.07, 12.09, 19.54], [8.05, 8.48, 20.64], [10.75, 14.46, 20.64], [13.45, 16.96, 21.9], [10.75, 10.93, 21.95], [13.45, 13.31, 23.11], [8.04, 13.35, 23.13], [3.99, 5.64, 2.28], [1.37, 5.44, 2.31], [-1.4, 5.47, 2.36], [6.72, 5.47, 2.42], [4.02, 9.02, 3.59], [1.34, 3.0, 3.66], [4.01, 3.02, 3.69], [-1.32, 3.01, 3.75], [1.34, 6.63, 4.81], [-1.31, 6.6, 4.82], [4.04, 6.61, 4.86], [6.78, 6.6, 4.89], [4.04, 4.21, 5.98], [4.06, 10.21, 6.0], [1.38, 4.21, 5.99], [-1.33, 4.19, 6.02], [6.77, 7.76, 7.24], [1.36, 1.74, 7.3], [4.05, 7.78, 7.25], [1.34, 7.79, 7.25], [-1.3, 5.34, 8.44], [1.34, 5.35, 8.4], [6.77, 5.35, 8.45], [4.06, 5.36, 8.42], [6.78, 8.91, 9.57], [1.35, 2.95, 9.58], [4.06, 8.96, 9.62], [1.33, 8.97, 9.62], [1.34, 6.53, 10.82], [4.01, 6.53, 10.81], [6.9, 6.49, 10.78], [-1.44, 6.28, 11.19], [1.41, 4.22, 11.94], [2.58, 9.94, 12.36], [4.03, 7.96, 12.97], [1.38, 7.91, 12.98], [1.3, 2.06, 13.13], [4.18, 10.33, 14.1], [-1.18, 4.25, 14.08], [3.72, 4.29, 14.29], [1.43, 6.34, 15.17], [4.02, 6.62, 15.27], [6.79, 6.65, 15.19], [-1.33, 6.57, 15.35], [1.35, 3.01, 16.47], [4.0, 9.05, 16.55], [1.38, 9.03, 16.59], [6.68, 8.99, 16.59], [4.05, 5.4, 17.71], [6.69, 5.44, 17.67], [1.32, 5.42, 17.76], [-1.39, 5.44, 17.77], [1.33, 7.82, 18.88], [1.32, 1.82, 18.85], [4.01, 7.82, 18.88], [6.7, 7.84, 18.89], [-1.38, 4.28, 20.11], [4.0, 10.29, 20.14], [1.34, 4.26, 20.15], [4.01, 4.25, 20.16], [6.71, 6.68, 21.3], [4.03, 6.66, 21.31], [-1.36, 6.72, 21.34], [1.31, 6.69, 21.37], [-1.38, 3.1, 22.41], [4.05, 9.08, 22.43], [1.3, 3.08, 22.5], [4.04, 3.05, 22.51], [12.06, 11.66, 2.29], [9.45, 11.47, 2.31], [6.68, 11.49, 2.36], [14.8, 11.49, 2.43], [12.1, 15.03, 3.6], [9.43, 9.03, 3.64], [12.09, 9.05, 3.69], [6.76, 9.04, 3.73], [9.4, 12.65, 4.84], [6.76, 12.63, 4.84], [12.13, 12.62, 4.89], [14.85, 12.62, 4.92], [12.12, 10.25, 5.99], [12.14, 16.22, 5.99], [9.45, 10.24, 6.0], [6.76, 10.21, 6.01], [14.84, 13.8, 7.32], [9.49, 7.77, 7.24], [12.13, 13.8, 7.29], [9.45, 13.78, 7.26], [6.75, 11.38, 8.45], [9.42, 11.38, 8.45], [14.82, 11.34, 8.5], [12.16, 11.37, 8.5], [14.8, 14.99, 9.69], [9.44, 8.98, 9.57], [12.16, 14.99, 9.68], [9.48, 14.99, 9.55], [9.48, 12.53, 10.91], [6.69, 12.53, 10.97], [12.04, 12.4, 10.97], [14.91, 12.39, 11.0], [6.54, 10.15, 11.88], [9.52, 10.18, 11.96], [9.44, 16.25, 11.9], [11.98, 14.09, 12.99], [9.55, 14.04, 13.06], [14.93, 14.04, 13.0], [9.46, 8.0, 13.18], [12.22, 16.33, 14.07], [6.91, 10.11, 14.17], [11.82, 10.29, 14.18], [9.46, 12.36, 15.14], [12.05, 12.61, 15.13], [14.86, 12.61, 15.17], [6.71, 12.52, 15.24], [9.45, 9.02, 16.45], [12.1, 15.05, 16.5], [9.43, 15.02, 16.58], [14.77, 15.04, 16.55], [12.12, 11.45, 17.7], [14.76, 11.46, 17.69], [9.4, 11.45, 17.73], [6.69, 11.45, 17.76], [9.43, 13.83, 18.86], [9.41, 7.86, 18.88], [12.08, 13.84, 18.85], [14.78, 13.86, 18.85], [6.71, 10.3, 20.11], [12.09, 16.3, 20.12], [9.42, 10.29, 20.14], [12.1, 10.28, 20.16], [14.78, 12.7, 21.29], [12.11, 12.69, 21.31], [6.73, 12.74, 21.33], [9.38, 12.72, 21.36], [6.7, 9.12, 22.42], [12.12, 15.1, 22.42], [9.38, 9.11, 22.51], [12.12, 9.07, 22.51], [5.88, 6.13, 12.76]]}, "run_times": ["search for forms and paths on the learned potential PET-MAD (251 atoms): 10,879 s on 16 vCPUs (Intel Xeon).", "r²SCAN relaxations of forms, paths and saddles in the DFT code, 14 runs (251 atoms): 15 to 132 s each on one H100.", "force constants on the learned potential PET-MAD, from which DFT's optimiser starts, 11 runs (251 atoms): 100 to 564 s each on 8 vCPUs (AMD EPYC, Intel Xeon).", "search for forms and paths on the learned potential PET-MAD, 14 runs (95 to 251 atoms): 4 to 2,569 s each on 8 vCPUs (AMD EPYC, Intel Xeon).", "r²SCAN single point, with a search for lower electronic states, in the DFT code, 10 runs (251 to 324 atoms): 52 to 77 s each on one H100.", "PBEsol stresses of the perfect crystal, for its lattice, in the DFT code (3 atoms): 6 s on 16 vCPUs (AMD EPYC).", "PBEsol single point, with a search for lower electronic states, in the DFT code, 2 runs (251 atoms): 33 to 34 s each on one H100.", "RPBE stresses of the perfect crystal, for its lattice, in the DFT code (3 atoms): 6 s on 16 vCPUs (AMD EPYC).", "RPBE single point, with a search for lower electronic states, in the DFT code, 2 runs (251 atoms): 33 to 34 s each on one H100.", "r²SCAN single point, with a search for lower electronic states, in the DFT code (252 atoms): 59 s on one H200.", "PBEsol single point, with a search for lower electronic states, in the DFT code (252 atoms): 736 s on 16 vCPUs (AMD EPYC).", "RPBE single point, with a search for lower electronic states, in the DFT code (252 atoms): 974 s on 16 vCPUs (AMD EPYC).", "r²SCAN relaxations of forms, paths and saddles in the DFT code, 9 runs (95 atoms): 88 to 507 s each on 8 vCPUs (AMD EPYC 9755, Intel Xeon, Intel Xeon Platinum 8488C).", "r²SCAN single point, with a search for lower electronic states, in the DFT code, 8 runs (95 to 96 atoms): 488 to 702 s each on 8 vCPUs (AMD EPYC, AMD EPYC 9755).", "PBEsol single point, with a search for lower electronic states, in the DFT code, 4 runs (95 to 96 atoms): 212 to 385 s each on 8 vCPUs (AMD EPYC).", "RPBE single point, with a search for lower electronic states, in the DFT code, 4 runs (95 to 96 atoms): 197 to 240 s each on 8 vCPUs (AMD EPYC, AMD EPYC 9755).", "r²SCAN relaxation (95 atoms): 60 s on 8 vCPUs (AMD EPYC 9755).", "r²SCAN relaxation (323 atoms): 14 s on one H100."]}